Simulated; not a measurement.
{"formula": "NbP4O12", "space_group": "C2/c", "property": "phonon spectrum", "method": {"name": "harmonic phonons by finite displacements in r²SCAN", "program": "The DFT code for the forces and phonopy 4.13 for the interpolation, with our own scripts for the force constants and sums", "known_error": "In our tests of r²SCAN on magnetic insulators, mostly with a U, the highest optical frequency at Γ, without any longitudinal shift, was typically 1% from the measured one and at worst 35% (17 crystals), and the entropy, which lacks the spins' part, up to 22% too low (4)."}, "notes": ["The force constants are from frozen waves at 6 distinct wavevectors, on a superlattice that is at least 14 Å across.", "The LO–TO splitting is from Born charges and ε∞ found by perturbation theory with PBEsol+U, on the crystal as relaxed in PBEsol+U, with a U of 3.5 eV on Nb, so the longitudinal modes and the highest frequency are less sure than the rest.", "The optical frequencies at Γ are without the shift of the longitudinal modes.", "The sums over the modes are given whether or not the crystal survives to each temperature, and leave out anharmonicity, thermal expansion and the spins' part.", "An instability between the calculated wavevectors could be missed, as could a weak one to a uniform strain.", "The Debye temperature is that of a Debye spectrum with the same mean frequency, and can lie far from the usual one, which rests on the sound waves.", "The dispersion's lines are in the reciprocal axes of the conventional cell, and run from Γ up to the wave that doubles the primitive cell. A point with * is interpolated, which is least sure for the lowest branches, and can make a real mode imaginary. At ζ = 0 the longitudinal modes have their shift for that direction. Only the lowest and the highest modes are listed, and … stands for the rest.", "Wavevectors q are in the reciprocal axes of the conventional cell.", "The remaining notes are on the crystal's structure and ground state.", "r²SCAN can choose the wrong magnetic order, or give one to a crystal that really has none."], "caution": "The crystal's structure or ground state is in some doubt; see the notes after the results.", "structure": {"cell": {"a": 12.142, "b": 8.369, "c": 10.355, "beta": 121.42}, "sites": [["Nb", "4e", 0, 0.0547, 0.25], ["P", "8f", -0.0004, 0.2638, 0.9729], ["P", "8f", 0.2009, 0.4844, 0.1871], ["O", "8f", 0.0249, 0.2327, 0.4017], ["O", "8f", 0.0281, 0.1245, 0.9058], ["O", "8f", 0.1177, 0.3847, 0.0329], ["O", "8f", 0.1133, 0.3615, 0.6603], ["O", "8f", 0.1856, 0.0431, 0.3251], ["O", "8f", 0.2293, 0.4024, 0.3247]], "relaxed_in": "r²SCAN", "starting_structure": "a calculated one from the Alexandria database"}, "values": {"has_imaginary_modes": false, "highest_frequency_cm-1": 1377, "optical_frequencies_at_gamma_cm-1": [56, 74, 81, 91, 95, 107, 109, 113, 129, 131, 133, 136, 151, 158, 163, 174, 180, 180, 186, 187, 197, 198, 232, 246, 253, 258, 263, 269, 280, 282, 291, 303, 307, 321, 321, 335, 344, 346, 354, 362, 363, 369, 374, 380, 393, 412, 422, 428, 442, 455, 456, 461, 466, 470, 473, 498, 507, 510, 511, 543, 550, 564, 584, 596, 611, 617, 628, 671, 681, 704, 715, 728, 732, 769, 800, 922, 922, 935, 974, 978, 996, 1019, 1026, 1085, 1092, 1092, 1115, 1124, 1128, 1129, 1180, 1191, 1212, 1223, 1299, 1330, 1332, 1340, 1351], "highest_longitudinal_frequency_at_gamma_cm-1": 1371, "frequencies_at_zone_boundary_cm-1": {"q = (1/2, 1/2, 0)": [42, 65, 71, 72, 80, 93, 98, 102, 106, 110, 113, 116, 131, 138, 150, 152, 153, 158, 173, 174, 179, 181, 191, 201, 209, 216, 224, 251, 256, 259, 265, 282, 284, 293, 302, 310, 323, 328, 334, 335, 347, 353, 363, 364, 367, 387, 392, 394, 414, 417, 436, 444, 456, 463, 464, 467, 474, 478, 483, 487, 515, 525, 549, 567, 572, 585, 600, 614, 619, 621, 670, 678, 706, 710, 722, 745, 779, 791, 922, 924, 934, 974, 982, 1021, 1025, 1087, 1089, 1090, 1104, 1117, 1123, 1141, 1165, 1180, 1197, 1208, 1218, 1292, 1332, 1333, 1343, 1364], "q = (1, 0, 0)": [56, 74, 85, 92, 92, 94, 95, 101, 102, 110, 124, 128, 132, 140, 143, 147, 149, 165, 170, 178, 181, 185, 188, 194, 204, 226, 233, 242, 263, 265, 268, 272, 288, 295, 300, 305, 306, 324, 336, 342, 353, 357, 362, 364, 368, 378, 386, 392, 413, 427, 433, 451, 455, 458, 458, 468, 471, 479, 486, 504, 511, 516, 543, 562, 570, 576, 609, 611, 618, 623, 676, 682, 705, 713, 723, 747, 772, 787, 922, 925, 935, 974, 981, 1020, 1025, 1085, 1096, 1098, 1122, 1128, 1132, 1136, 1139, 1178, 1191, 1212, 1218, 1281, 1326, 1334, 1341, 1377], "q = (0, 0, 1/2)": [58, 58, 64, 64, 67, 67, 86, 86, 99, 99, 113, 113, 130, 130, 148, 148, 153, 153, 168, 168, 180, 180, 211, 211, 226, 226, 246, 246, 262, 262, 276, 276, 289, 289, 304, 304, 324, 324, 337, 337, 347, 347, 366, 366, 372, 372, 387, 387, 416, 416, 439, 439, 460, 460, 468, 468, 479, 479, 505, 505, 516, 516, 546, 546, 575, 575, 606, 606, 623, 623, 676, 676, 711, 711, 733, 733, 786, 786, 922, 922, 967, 967, 989, 989, 1023, 1023, 1089, 1089, 1102, 1102, 1130, 1130, 1161, 1161, 1209, 1209, 1281, 1281, 1333, 1333, 1360, 1360], "q = (1/2, 1/2, 1/2)": [58, 64, 70, 71, 84, 85, 95, 99, 110, 116, 120, 123, 123, 139, 146, 150, 150, 162, 166, 168, 178, 180, 191, 200, 212, 229, 238, 241, 251, 253, 274, 277, 285, 290, 307, 314, 323, 329, 330, 333, 350, 355, 365, 366, 375, 375, 385, 386, 418, 419, 440, 442, 458, 459, 463, 464, 478, 481, 482, 486, 518, 524, 552, 556, 577, 584, 607, 607, 622, 622, 673, 675, 708, 710, 730, 738, 780, 787, 923, 923, 944, 956, 999, 1008, 1040, 1068, 1089, 1092, 1106, 1108, 1126, 1126, 1156, 1158, 1205, 1206, 1271, 1275, 1334, 1340, 1341, 1363], "q = (1, 0, 1/2)": [62, 62, 82, 82, 90, 90, 104, 104, 112, 112, 121, 121, 135, 135, 157, 157, 161, 161, 166, 166, 179, 179, 193, 193, 216, 216, 248, 248, 260, 260, 267, 267, 288, 288, 299, 299, 318, 318, 334, 334, 358, 358, 362, 362, 375, 375, 386, 386, 423, 423, 443, 443, 459, 459, 467, 467, 480, 480, 490, 490, 516, 516, 546, 546, 576, 576, 608, 608, 621, 621, 676, 676, 710, 710, 734, 734, 782, 782, 923, 923, 944, 944, 1019, 1019, 1063, 1063, 1091, 1091, 1106, 1106, 1132, 1132, 1148, 1148, 1209, 1209, 1269, 1269, 1329, 1329, 1358, 1358]}, "dispersion_cm-1": {"(ζ, 0, 0)": {"ζ = 0": [0, 0, 0, 56, 74, 81, 91, 95, 107, 109, 113, 129, 131, 133, 136, 151, 161, "…", 1299, 1330, 1332, 1340, 1351], "ζ = 1/2*": [37, 58, 66, 73, 89, 98, 98, 98, 107, 108, 118, 123, 132, 135, 145, "…", 1290, 1328, 1333, 1338, 1367], "ζ = 1": [56, 75, 85, 92, 92, 94, 95, 101, 102, 110, 124, 128, 132, 140, 143, "…", 1281, 1326, 1334, 1341, 1377]}, "(0, ζ, 0)": {"ζ = 0": [0, 0, 0, 56, 74, 81, 91, 96, 107, 109, 113, 129, 131, 134, 136, 152, 158, "…", 1301, 1330, 1332, 1351, 1356], "ζ = 1/2*": [52, 62, 66, 82, 85, 93, 97, 99, 105, 113, 123, 125, 131, 134, 146, "…", 1290, 1329, 1336, 1343, 1367], "ζ = 1": [56, 75, 85, 92, 92, 94, 95, 101, 102, 110, 124, 128, 132, 140, 143, "…", 1281, 1326, 1334, 1341, 1377]}, "(0, 0, ζ)": {"ζ = 0": [0, 0, 0, 56, 74, 81, 91, 95, 107, 109, 113, 129, 132, 133, 136, 151, 161, "…", 1299, 1330, 1340, 1351, 1361], "ζ = 1/4*": [33, 37, 41, 61, 69, 79, 88, 101, 102, 105, 109, 121, 130, 136, 137, "…", 1294, 1330, 1337, 1355, 1361], "ζ = 1/2": [58, 58, 63, 63, 67, 67, 86, 86, 99, 99, 113, 113, 130, 130, 148, 148, 153, 153, 168, 168, 180, 180, 211, 211, 226, 226, 246, 246, 262, 262, "…", 1161, 1161, 1209, 1209, 1281, 1281, 1333, 1333, 1360, 1360]}}, "density_of_states": {"bin_width_cm-1": 100, "percent_of_modes": [7, 16, 11, 13, 12, 6, 6, 6, 0, 5, 5, 6, 4, 4]}, "mean_frequency_cm-1": 536, "mean_frequency_by_element_cm-1": {"Nb": 242, "P": 637, "O": 527}, "debye_temperature_of_the_mean_frequency_K": 1029, "widest_gap_cm-1": 120, "branch_groups": [{"branches": 62, "range_cm-1": [0, 527], "kinetic_energy_percent": {"O": 74, "P": 17}}, {"branches": 4, "range_cm-1": [539, 588], "kinetic_energy_percent": {"O": 67, "P": 28}}, {"branches": 4, "range_cm-1": [596, 629], "kinetic_energy_percent": {"O": 64, "P": 32}}, {"branches": 2, "range_cm-1": [669, 684], "kinetic_energy_percent": {"O": 50, "P": 49}}, {"branches": 4, "range_cm-1": [703, 747], "kinetic_energy_percent": {"P": 56, "O": 43}}, {"branches": 2, "range_cm-1": [769, 800], "kinetic_energy_percent": {"P": 70, "O": 30}}, {"branches": 2, "range_cm-1": [920, 926], "kinetic_energy_percent": {"O": 83, "P": 17}}, {"branches": 14, "range_cm-1": [934, 1183], "kinetic_energy_percent": {"O": 79, "P": 21}}, {"branches": 4, "range_cm-1": [1191, 1301], "kinetic_energy_percent": {"O": 62, "P": 38}}, {"branches": 4, "range_cm-1": [1326, 1377], "kinetic_energy_percent": {"O": 59, "P": 41}}], "zero_point_energy_meV_per_atom": 99.8, "vibrational_free_energy_meV_per_atom": {"50 K": 100, "100 K": 98, "200 K": 91, "298 K": 78, "600 K": 7, "1000 K": -136}, "vibrational_entropy_J_per_K_mol_atoms": {"50 K": 1.2, "100 K": 4.1, "200 K": 10.2, "298 K": 15.6, "600 K": 28.5, "1000 K": 39.8}, "isochoric_heat_capacity_J_per_K_mol_atoms": {"50 K": 2.5, "100 K": 6.1, "200 K": 11.8, "298 K": 15.4, "600 K": 21.0, "1000 K": 23.3}, "isochoric_specific_heat_at_298_K_J_per_g_K": 0.642, "mean_on_site_force_constant_N_per_m": {"Nb": 445, "P": 1017, "O": 395}, "rms_displacement_along_one_axis_at_298_K_Å": {"Nb": 0.074, "P": 0.082, "O": 0.113}, "rms_displacement_along_one_axis_at_0_K_Å": {"Nb": 0.034, "P": 0.042, "O": 0.062}, "rms_displacement_by_axis_at_298_K_Å": {"Nb": {"a": 0.066, "b": 0.073, "c": 0.082}, "P": {"a": 0.082, "b": 0.078, "c": 0.094}, "O": {"a": 0.113, "b": 0.113, "c": 0.117}}}, "ground_state": {"method": "r²SCAN", "program": "dft", "energy_above_hull_meV_per_atom": 16, "magnetic_order": "antiferromagnetic", "kind_of_order_is_decided_in_this_method": false}, "notes_on_the_results": {"notes": ["The zone's boundary is listed only where a wave doubles the cell. The softest mode there has 59% of its kinetic energy on O, 21% on Nb and 20% on P. O moves furthest.", "The forces are those of its calculated antiferromagnetic order at 0 K.", "The remaining notes are on the crystal's structure and ground state.", "Learned potentials relaxed some other structures of this formula and put them higher, and DFT didn't calculate them, so one may still be lower.", "The magnetic order is undecided, since the lowest states are too close to rank with confidence.", "The gap depends on the order: in r²SCAN and on the same k-points, another state, with a net moment of 1.0 μB per formula unit, has a gap that is 0.20 eV narrower.", "Without a U, the gap in r²SCAN of a compound with moments on an open d shell can be several times too narrow."]}, "run_times": {"this_property": ["r²SCAN single point, 235 runs (spin-polarised): from 60 s (34 atoms, 128 k-points) to 12 min (68 atoms, 64 k-points) on 16 vCPUs, summing to 16 h.", "PBEsol+U single point, 2 runs (34 atoms, 18 k-points, spin-polarised): 39 to 41 s each on 4 vCPUs (Intel Xeon).", "PBEsol+U single point (34 atoms, 100 k-points, spin-polarised): 39 s on 16 vCPUs (Intel Xeon).", "PBEsol+U search for the lowest filling of the orbitals (34 atoms, 9 k-points, spin-polarised, light settings): 3.1 min on 4 vCPUs (Intel Xeon).", "PBEsol+U relaxation (34 atoms, 18 k-points, spin-polarised, 10 steps): 48 s on 16 vCPUs (Intel Xeon).", "PBEsol+U single point with band energies, 2 runs (34 atoms, 100 k-points, spin-polarised): 59 s (bands at 66 k-points) and 2.1 min (bands at 39 k-points) on 16 vCPUs.", "PBEsol+U DFPT permittivity and Born charges with their ground state (34 atoms, 45 k-points, further k-points of its own for the field's response, spin-polarised): 74 s on 16 vCPUs (Intel Xeon).", "phonopy, phonon spectrum and thermal properties from given force constants (34 atoms): 28 s on 4 vCPUs (Intel Xeon).", "phonopy, phonon density of states from given force constants (34 atoms): 14 s on 4 vCPUs (Intel Xeon).", "phonopy, phonon dispersion from given force constants (34 atoms): 3 s on 4 vCPUs (Intel Xeon).", "Together these used 258 vCPU-hours."]}}